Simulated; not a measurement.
{"formula": "LaIrGa", "space_group": "Pnma", "property": "optical response and colour of a metal", "method": {"name": "r²SCAN", "program": "dft", "known_error": "In our tests on 21 metals, its reflectance near 633 nm missed the measured one by 4 percentage points in the median, but by 19 to 28 in copper, TiN and AuAl₂, and in an earlier test by 38 in VN."}, "notes": ["The spectrum is that of independent particles, without local fields or spin–orbit coupling. The free electrons' damping isn't calculated, but taken as 0.1 eV. The transitions between bands are smeared by 0.1 eV, and their lifetimes, which would smooth peaks and dips, are left out.", "A reflectance is a flat surface's at normal incidence, and the colour is that of its mirror reflection in daylight. They and ε are means over polarisations. The film is free-standing and has that mean ε, and the sunlight is AM1.5G. The sphere is far smaller than the wavelength, and a value for a range is a mean over photon energy.", "r²SCAN misplaces the f levels of La, so the transitions from or to them are unreliable.", "The lowest plasmon is taken as the first energy at which ε₁ rises through zero with an ε₂ under 2, or under 5 if that zero is sharp. The strongest peak of energy loss can lie far higher. Over 8 eV ε₁ often grazes zero, so the plasmon can be many eV wide, and another zero could have counted. Its energy hasn't been tested against measurement."], "structure": {"cell": {"a": 7.157, "b": 4.375, "c": 7.988}, "sites": [["La", "4c", 0.0311, 0.25, 0.188], ["Ir", "4c", 0.2786, 0.25, 0.8895], ["Ga", "4c", 0.1487, 0.25, 0.5687]], "relaxed_in": "r²SCAN", "starting_structure": "a calculated one from the Alexandria database"}, "values": {"unscreened_plasma_energy_of_free_electrons_eV": 3.55, "least_unscreened_plasma_energy_over_polarisations_eV": 2.3, "polarisation_of_plasmon_and_onset": "along b", "lowest_plasmon_eV": 13.9, "interband_onset_eV": null, "reflectance_percent": {"450 nm": 49, "550 nm": 54, "633 nm": 51, "650 nm": 51}, "permittivity_at_633_nm": {"ε1": 1.2, "ε2": 18}, "interband_ε2": {"0.5 eV": 55, "0.75 eV": 42, "1 eV": 41, "1.25 eV": 34, "1.5 eV": 27, "2 eV": 18, "3 eV": 14, "5 eV": 11}, "colour_CIELAB": {"L*": 78, "a*": -2, "b*": 3, "C*": 4}, "sunlight_absorbed_by_an_opaque_piece_percent": 41, "daylight_through_a_10_nm_film_percent": 24, "width_of_hyperbolic_range_eV": 0.0, "absorption_of_a_small_sphere_in_water_um2_per_um3": {"400 to 700 nm": 15, "700 to 1350 nm": 5.0}, "mean_interband_ε2_from_800_to_2500_nm": 38}, "ground_state": {"method": "r²SCAN", "program": "dft", "energy_above_hull_meV_per_atom": 0, "magnetic_order": "none"}, "notes_on_the_results": {"notes": ["The free electrons' plasma energy is 3.55 eV (3.7 along a, 4.4 along b and 2.3 along c). The plasmon is given for light polarised along b, where the crystal conducts best. That polarisation's ε₁ first rises through zero at 4.27 eV, but with an ε₂ of 8.7 that is too damped to count as a plasmon. The lowest zero that is sharp, or has little loss, is the plasmon at 13.90 eV.", "For light polarised along b, the ε₂ of the transitions between bands is already over 1 at 0.3 eV, the lowest energy that is looked at, so no onset is given. A clear window, in which it stays under 1 just above the plasmon, is looked for only where the plasmon lies under 5 eV.", "At 633 nm, by axis, ε is 2.0 + 19i along a, −1.0 + 20i along b and 2.6 + 15i along c. Depending on the polarisation, it reflects 51% along a, 54% along b and 46% along c, a contrast of 8 points.", "The absorption of a small sphere of it in water has no strong, clear peak between 0.5 and 5 eV, but rises to 49 μm² per μm³ by 5 eV. The sphere's plasmon needs ε₁ near −3.5 and a small ε₂.", "From 1.85 eV to 3.41 eV, ε₁ is negative for one polarisation and positive for another, and that is the widest of several such stretches. But to count as hyperbolic it has to be larger in size than ε₂ in both, and no such range is 0.05 eV wide. Within that stretch it comes nearest at 2.40 eV, where ε is −1.5 + 17i along a, −6.1 + 15i along b and 5.3 + 17i along c."]}, "run_times": {"this_property": ["r²SCAN single point with independent-particle optics (12 atoms, 240 k-points, 120-point k-mesh for the optics, 224 bands, k·p interpolation between the k-points): 3.4 min on 4 vCPUs (AMD EPYC)."]}}